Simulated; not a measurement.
{"formula": "CoSb2", "space_group": "Pnnm", "property": "optical response and colour of a metal", "method": {"name": "r²SCAN", "program": "dft", "known_error": "In our tests on 21 metals, its reflectance near 633 nm missed the measured one by 4 percentage points in the median, but by 19 to 28 in copper, TiN and AuAl₂, and in an earlier test by 38 in VN."}, "notes": ["The spectrum is that of independent particles, without local fields or spin–orbit coupling. The free electrons' damping isn't calculated, but taken as 0.1 eV. The transitions between bands are smeared by 0.1 eV, and their lifetimes, which would smooth peaks and dips, are left out.", "A reflectance is a flat surface's at normal incidence, and the colour is that of its mirror reflection in daylight. They and ε are means over polarisations. The film is free-standing and has that mean ε, and the sunlight is AM1.5G. The sphere is far smaller than the wavelength, and a value for a range is a mean over photon energy.", "The lowest plasmon is taken as the first energy at which ε₁ rises through zero with an ε₂ under 2, or under 5 if that zero is sharp. The strongest peak of energy loss can lie far higher. Over 8 eV ε₁ often grazes zero, so the plasmon can be many eV wide, and another zero could have counted. Its energy hasn't been tested against measurement.", "The remaining notes are on the crystal's structure and ground state.", "A real form can lie above another if it is made at high pressure or temperature. DFT can also misrank two forms, as r²SCAN puts rutile above anatase, and hcp Co above bcc.", "r²SCAN puts the magnetic metals Cr, Fe and Co too low in energy beside many of their compounds, so one that has been made can seem unstable, most of all where that element is among its competing phases."], "caution": "The crystal's structure or ground state is in some doubt; see the notes after the results.", "values": {"unscreened_plasma_energy_of_free_electrons_eV": 3.09, "least_unscreened_plasma_energy_over_polarisations_eV": 2.08, "polarisation_of_plasmon_and_onset": "along c", "lowest_plasmon_eV": 17.75, "interband_onset_eV": null, "reflectance_percent": {"450 nm": 55, "550 nm": 55, "633 nm": 52, "650 nm": 51}, "permittivity_at_633_nm": {"ε1": 23, "ε2": 22}, "interband_ε2": {"0.5 eV": 2.5, "0.75 eV": 3.4, "1 eV": 9.6, "1.25 eV": 14, "1.5 eV": 15, "2 eV": 22, "3 eV": 30, "5 eV": 10}, "colour_CIELAB": {"L*": 79, "a*": -2, "b*": -1, "C*": 2}, "sunlight_absorbed_by_an_opaque_piece_percent": 49, "daylight_through_a_10_nm_film_percent": 14, "width_of_hyperbolic_range_eV": 0.32, "absorption_of_a_small_sphere_in_water_um2_per_um3": {"400 to 700 nm": 6.4, "700 to 1350 nm": 2.4}, "mean_interband_ε2_from_800_to_2500_nm": 9.0}, "structure": {"cell": {"a": 5.576, "b": 6.386, "c": 3.39}, "sites": [["Co", "2a", 0, 0, 0], ["Sb", "4g", 0.2005, 0.3581, 0]], "relaxed_in": "r²SCAN", "starting_structure": "a calculated one from the Materials Project"}, "ground_state": {"method": "r²SCAN", "program": "dft", "energy_above_hull_meV_per_atom": 46, "magnetic_order": "none"}, "notes_on_the_results": {"notes": ["The free electrons' plasma energy is 3.09 eV (2.2 along a, 2.1 along b and 4.4 along c). The plasmon is given for light polarised along c, where the crystal conducts best. That polarisation's ε₁ first rises through zero at 0.85 eV, but with an ε₂ of 6.3 that is too damped to count as a plasmon. The lowest zero that is sharp, or has little loss, is the plasmon at 17.75 eV.", "Up to 8 eV, the mean ε₂ of the transitions between bands has a local peak of 30 at 3.0 eV. For light polarised along c, the ε₂ of the transitions between bands is already over 1 at 0.3 eV, the lowest energy that is looked at, so no onset is given. A clear window, in which it stays under 1 just above the plasmon, is looked for only where the plasmon lies under 5 eV.", "At 633 nm, depending on the polarisation, it reflects 51% along a, 54% along b and 49% along c, a contrast of 5 points.", "Between 0.5 and 5 eV, a small sphere of it in water absorbs with its most prominent peak at 0.81 eV, where its cross-section for each volume is 4.9 μm² per μm³ and ε is −2.9 + 6.4i for the polarisation that absorbs most. By 5 eV that cross-section has risen further, to 50. The sphere's plasmon needs ε₁ near −3.5 and a small ε₂.", "From 0.44 eV to 0.76 eV the crystal is hyperbolic: ε₁ is negative for one polarisation and positive for another, and in both larger in size than ε₂. The loss matters least at 0.54 eV, where ε is 10 + 6.1i along a, 16 + 5.0i along b and −41 + 13i along c. Its lower end is set by the positive ε₁, where ε is 7.2 + 7.5i along b. Its upper end is set by the negative ε₁, where ε is −6.3 + 6.6i along c.", "The remaining notes are on the crystal's structure and ground state.", "Another structure of this formula, one from the Materials Project in space group P2_1/c, lies 10 meV per atom below the crystal."]}, "run_times": {"this_property": ["r²SCAN single point with independent-particle optics (6 atoms, 500 k-points, 46 empty bands): 6.0 min on 4 vCPUs (AMD EPYC)."]}}